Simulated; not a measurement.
{"material": "SrGe on ZnO(10-10)", "family": "contacts to zinc oxide and gallium oxide", "design": {"semiconductor": "ZnO", "face": "(10-10)", "contact": "SrGe"}, "name": "SrGe on ZnO(10-10)", "semiconductor": "ZnO", "semiconductor_face": "(10-10)", "contact": "SrGe", "contact_structure": "relaxed from COD 2311053", "contact_space_group": "Cmcm", "spin": "none, so any magnetic order is left out", "terminating_element": null, "segregated_element": null, "method": "Periodic cells of alternating semiconductor and contact, each with two interfaces and its own orientation of the contact, which takes the strain. The learned potential PET-MAD chose each cell's endings and arrangement. Our DFT code then relaxed all but the semiconductor's middle in r²SCAN (PAW, 480 eV). A barrier joins r²SCAN's Fermi level to the bulk's HSE06 band edges through the electrostatic potential in that middle, with spin–orbit coupling in the valence edge. It and the interface energy are means of the cell's two interfaces. The interface energy is against the bulk semiconductor and the strained contact, whose strain energy is the learned potential's, at the chemical potentials given, which are in the middle of any range that is left free, and against the pure element for any added atoms. That with no reservoir has each cell at the potentials that favour it least, of those that the two crystals allow. A relaxation has settled once its forces are under 0.12 eV/Å and the next step promises under 0.03 eV, or once they are under 0.35 eV/Å and two steps have gained under 0.03 eV.", "check_against_measurements": {"summary": "This method failed its comparison with measurements on such contacts. Against published electron barriers of 28 contacts on ZnO and β-Ga₂O₃, it was 0.57 eV off (root mean square), and 0.28 eV too low on average. The difference between two contacts was 0.75 eV off, which is worse than the 0.25 eV of predicting none, as it makes barriers vary with the metal far more than measured ones do. Compounds and interface energies are unchecked. That comparison came before the search was made to favour stoichiometric faces, and a rerun of most of its cases was still worse than predicting none. The calculated gaps of ZnO and β-Ga₂O₃ are only 2.50 and 4.19 eV, against a measured 3.35 (as quoted in Allen's thesis, University of Canterbury, 2008) and 4.88 (as quoted by Mock et al., Physical Review B 96, 245205, 2017), so hole barriers are probably too low. So these values are this method's, and aren't known to be a real contact's.", "properties": {}}, "notes": ["every interface is clean and at 0 K; the search lets the outer 3 to 4 Å of each crystal mix, which for a reactive metal can take up most or all of the contact, as that may be only 11 Å thick", "the search is short and can miss the lowest arrangement, and the barriers have no image lowering or band bending", "the k-mesh is shifted to leave out the zone's centre, so states at a band's very edge aren't sampled; a negative barrier means that the Fermi level lies in the band, and its size is rough", "VASP supplied the band edges' small steps from the k-mesh to the true extrema, and the spin–orbit shift", "in choosing the cells, any more or less O than a stoichiometric face has was priced at whichever end of the semiconductor's range of chemical potentials favours it least"], "caution": "Some of these results are doubtful; see the notes after them.", "electron_barrier_eV": -0.46, "hole_barrier_eV": 2.96, "hse06_band_gap_eV": 2.5, "interface_energy_J_per_m2": -1.59, "interface_energy_with_no_reservoir_J_per_m2": 0.01, "values_are": "means over the cells", "cells_without_a_result": 0, "barrier_standard_error_eV": 0.39, "barrier_standard_error_is": "from the difference between a cell's two interfaces", "chemical_potentials_against_the_elements_eV": {"Zn": -1.64, "O": -1.64, "Sr": -0.73, "Ge": -0.73}, "cells": [{"contact_face": "(110)", "contact_strains_percent": [5.4, -7.0], "area_angstrom2": 50.8, "formula": "Ge12O48Sr17Zn44", "electron_barrier_eV": -0.46, "hole_barrier_eV": 2.96, "interface_energy_J_per_m2": -1.59, "rough_electron_barriers_at_the_semiconductors_upper_and_lower_faces_from_the_field_in_its_middle_eV": [-0.07, -0.85], "k_mesh": [4, 4, 1], "largest_force_eV_per_angstrom": 0.1, "relaxation_settled": true, "thickest_mixed_layer_angstrom": 1.8, "contact_atoms": 29, "contact_atoms_over_3.6_angstrom_from_the_semiconductors": 20, "structure_from_the_learned_potential": {"lattice_angstrom": [[3.239, 5.226, 0.0], [-6.478, 5.226, 0.0], [-0.345, -2.645, 37.931]], "species": ["Ge", "Ge", "Ge", "Ge", "Sr", "Sr", "Sr", "O", "Sr", "O", "O", "Zn", "Zn", "O", "Sr", "O", "Zn", "Zn", "O", "O", "O", "Zn", "Zn", "O", "Zn", "O", "O", "Zn", "Zn", "Zn", "O", "Zn", "O", "Zn", "O", "Zn", "O", "Zn", "O", "Zn", "O", "Zn", "O", "Zn", "O", "Zn", "O", "Zn", "O", "Zn", "O", "Zn", "O", "Zn", "O", "Zn", "O", "Zn", "O", "Zn", "O", "Zn", "O", "Zn", "O", "Zn", "O", "Zn", "O", "Zn", "O", "Zn", "O", "Zn", "O", "Zn", "O", "Zn", "Zn", "Zn", "O", "O", "O", "Zn", "O", "Zn", "O", "Zn", "O", "O", "Zn", "Zn", "O", "Zn", "O", "Zn", "O", "Zn", "O", "O", "Sr", "O", "Sr", "Sr", "Sr", "Ge", "Ge", "Ge", "Ge", "Sr", "Sr", "Sr", "Sr", "Ge", "Ge", "Ge", "Ge", "Sr", "Sr", "Sr", "Sr"], "cartesian_positions_angstrom": [[-1.39, 7.378, -14.831], [1.87, 4.749, -14.684], [-0.625, 5.022, -14.009], [-3.846, 7.481, -13.974], [-5.247, 4.621, -12.744], [-2.158, 2.432, -12.671], [1.111, 4.298, -11.191], [-0.757, 8.307, -11.113], [-1.79, 6.016, -10.967], [-0.042, 0.107, -10.895], [-1.094, 3.14, -10.656], [0.143, 1.807, -10.038], [-2.613, 2.54, -9.578], [0.214, 5.875, -9.555], [-5.029, 4.272, -9.347], [-3.204, 5.849, -9.152], [-4.264, 7.437, -8.995], [0.038, 5.156, -7.748], [-3.244, 3.21, -7.72], [-3.258, 8.454, -7.515], [-0.014, 3.236, -7.442], [-3.046, 5.182, -7.351], [3.144, 5.071, -6.866], [-4.823, 5.783, -6.555], [-1.628, 2.637, -6.6], [1.51, 5.878, -6.536], [-1.464, 5.826, -6.529], [-1.535, 7.76, -6.583], [1.493, 2.572, -6.471], [-1.597, 5.203, -4.648], [-1.637, 3.227, -4.707], [-4.835, 5.191, -4.589], [-1.621, 8.451, -4.746], [1.58, 5.245, -4.619], [1.634, 3.26, -4.668], [-3.239, 2.62, -3.74], [0.0, 5.866, -3.74], [-3.239, 7.846, -3.74], [-3.239, 5.866, -3.74], [0.0, 2.62, -3.74], [0.0, 0.64, -3.74], [0.0, 5.233, -1.87], [0.0, 3.253, -1.87], [-3.239, 5.233, -1.87], [-3.239, 3.253, -1.87], [0.0, 0.008, -1.87], [-3.239, 8.479, -1.87], [-1.619, 2.62, -0.935], [1.619, 5.866, -0.935], [-1.619, 7.846, -0.935], [-1.619, 5.866, -0.935], [1.619, 2.62, -0.935], [-4.858, 5.866, -0.935], [1.619, 5.233, 0.935], [1.619, 3.253, 0.935], [-1.619, 5.233, 0.935], [-1.619, 3.253, 0.935], [-4.858, 5.233, 0.935], [-1.619, 8.479, 0.935], [0.0, 2.62, 1.87], [0.0, 0.64, 1.87], [-3.239, 2.62, 1.87], [0.0, 5.866, 1.87], [-3.239, 7.846, 1.87], [-3.239, 5.866, 1.87], [0.0, 0.008, 3.74], [-3.239, 8.479, 3.74], [0.0, 5.233, 3.74], [0.0, 3.253, 3.74], [-3.239, 5.233, 3.74], [-3.239, 3.253, 3.74], [1.624, 2.609, 4.629], [-4.849, 5.855, 4.697], [-1.632, 2.609, 4.642], [1.621, 5.857, 4.687], [-1.612, 7.844, 4.651], [-1.629, 5.864, 4.684], [-1.668, 5.213, 6.518], [-4.799, 5.198, 6.535], [1.606, 5.218, 6.539], [1.646, 3.229, 6.525], [-1.682, 3.236, 6.535], [-1.582, 8.453, 6.55], [-0.03, 2.566, 7.278], [-0.049, 5.858, 7.431], [-3.193, 7.791, 7.385], [0.045, 0.599, 7.436], [-0.013, 7.839, 7.565], [-3.232, 5.813, 7.625], [-0.008, 3.191, 9.189], [-0.14, 5.17, 9.232], [-3.214, 10.359, 9.261], [-3.254, 8.393, 9.299], [-3.111, 5.166, 9.498], [-3.213, 3.202, 9.486], [-4.895, 7.54, 9.659], [1.585, 5.733, 9.943], [-1.525, 2.468, 10.148], [-4.85, 5.781, 10.473], [-1.508, 5.542, 10.681], [-1.765, 7.931, 11.016], [-1.126, 2.403, 12.068], [0.858, 5.542, 12.117], [-5.547, 6.76, 12.776], [-2.174, 4.304, 12.891], [-3.823, 9.328, 14.224], [-0.728, 6.954, 14.393], [-3.176, 6.936, 14.972], [0.155, 4.441, 15.087], [-1.328, 1.706, 16.195], [-4.571, 4.302, 16.227], [-1.325, 5.899, 17.492], [1.909, 3.288, 17.476], [-2.778, 3.192, 18.76], [-6.027, 5.811, 18.747], [1.212, 5.946, 19.44], [-2.047, 8.567, 19.426], [-0.252, 3.237, 20.725], [-3.522, 5.864, 20.728], [-0.258, 7.468, 21.921], [2.983, 4.824, 22.003]]}, "structure_relaxed_in_r2scan": {"lattice_angstrom": [[3.239, 5.226, 0.0], [-6.478, 5.226, 0.0], [-0.33, -2.643, 37.968]], "species": ["Ge", "Ge", "Ge", "Ge", "Sr", "Sr", "Sr", "O", "Sr", "O", "O", "Zn", "Zn", "O", "Sr", "O", "Zn", "Zn", "O", "O", "O", "Zn", "Zn", "O", "Zn", "O", "O", "Zn", "Zn", "Zn", "O", "Zn", "O", "Zn", "O", "Zn", "O", "Zn", "O", "Zn", "O", "Zn", "O", "Zn", "O", "Zn", "O", "Zn", "O", "Zn", "O", "Zn", "O", "Zn", "O", "Zn", "O", "Zn", "O", "Zn", "O", "Zn", "O", "Zn", "O", "Zn", "O", "Zn", "O", "Zn", "O", "Zn", "O", "Zn", "O", "Zn", "O", "Zn", "Zn", "Zn", "O", "O", "O", "Zn", "O", "Zn", "O", "Zn", "O", "O", "Zn", "Zn", "O", "Zn", "O", "Zn", "O", "Zn", "O", "O", "Sr", "O", "Sr", "Sr", "Sr", "Ge", "Ge", "Ge", "Ge", "Sr", "Sr", "Sr", "Sr", "Ge", "Ge", "Ge", "Ge", "Sr", "Sr", "Sr", "Sr"], "cartesian_positions_angstrom": [[-1.394, 7.381, -14.814], [1.875, 4.748, -14.68], [-0.623, 5.013, -14.015], [-3.847, 7.484, -13.976], [-5.23, 4.646, -12.741], [-2.148, 2.422, -12.682], [1.108, 4.3, -11.208], [-0.741, 8.32, -11.13], [-1.795, 6.002, -10.986], [-0.042, 0.128, -10.897], [-1.094, 3.16, -10.653], [0.114, 1.812, -10.008], [-2.618, 2.549, -9.584], [0.212, 5.884, -9.566], [-5.036, 4.254, -9.361], [-3.208, 5.83, -9.162], [-4.265, 7.42, -9.01], [0.041, 5.156, -7.767], [-3.249, 3.212, -7.724], [-3.246, 8.454, -7.522], [-0.022, 3.24, -7.45], [-3.039, 5.184, -7.355], [3.153, 5.075, -6.892], [-4.819, 5.794, -6.555], [-1.632, 2.636, -6.604], [1.516, 5.876, -6.542], [-1.458, 5.829, -6.533], [-1.539, 7.762, -6.585], [1.493, 2.583, -6.486], [-1.596, 5.205, -4.659], [-1.637, 3.229, -4.706], [-4.833, 5.198, -4.603], [-1.62, 8.453, -4.743], [1.577, 5.246, -4.631], [1.632, 3.261, -4.673], [-3.239, 2.62, -3.74], [0.0, 5.866, -3.74], [-3.239, 7.846, -3.74], [-3.239, 5.866, -3.74], [0.0, 2.62, -3.74], [0.0, 0.64, -3.74], [0.0, 5.233, -1.87], [0.0, 3.253, -1.87], [-3.239, 5.233, -1.87], [-3.239, 3.253, -1.87], [0.0, 0.008, -1.87], [-3.239, 8.479, -1.87], [-1.619, 2.62, -0.935], [1.619, 5.866, -0.935], [-1.619, 7.846, -0.935], [-1.619, 5.866, -0.935], [1.619, 2.62, -0.935], [-4.858, 5.866, -0.935], [1.619, 5.233, 0.935], [1.619, 3.253, 0.935], [-1.619, 5.233, 0.935], [-1.619, 3.253, 0.935], [-4.858, 5.233, 0.935], [-1.619, 8.479, 0.935], [0.0, 2.62, 1.87], [0.0, 0.64, 1.87], [-3.239, 2.62, 1.87], [0.0, 5.866, 1.87], [-3.239, 7.846, 1.87], [-3.239, 5.866, 1.87], [0.0, 0.008, 3.74], [-3.239, 8.479, 3.74], [0.0, 5.233, 3.74], [0.0, 3.253, 3.74], [-3.239, 5.233, 3.74], [-3.239, 3.253, 3.74], [1.624, 2.611, 4.642], [-4.848, 5.857, 4.691], [-1.632, 2.607, 4.652], [1.621, 5.856, 4.685], [-1.611, 7.844, 4.66], [-1.63, 5.865, 4.677], [-1.668, 5.214, 6.519], [-4.796, 5.204, 6.542], [1.615, 5.22, 6.551], [1.649, 3.232, 6.529], [-1.681, 3.236, 6.538], [-1.578, 8.458, 6.547], [-0.03, 2.57, 7.295], [-0.05, 5.862, 7.422], [-3.183, 7.797, 7.401], [0.052, 0.604, 7.439], [-0.015, 7.842, 7.581], [-3.227, 5.815, 7.626], [-0.005, 3.193, 9.196], [-0.143, 5.176, 9.227], [-3.202, 10.366, 9.283], [-3.242, 8.404, 9.297], [-3.125, 5.158, 9.508], [-3.228, 3.198, 9.493], [-4.881, 7.568, 9.694], [1.584, 5.747, 9.922], [-1.532, 2.477, 10.157], [-4.851, 5.792, 10.476], [-1.51, 5.535, 10.668], [-1.777, 7.92, 11.052], [-1.143, 2.398, 12.073], [0.862, 5.51, 12.099], [-5.564, 6.754, 12.787], [-2.188, 4.294, 12.912], [-3.826, 9.311, 14.227], [-0.712, 6.952, 14.402], [-3.174, 6.921, 15.01], [0.148, 4.439, 15.07], [-1.31, 1.703, 16.2], [-4.564, 4.288, 16.24], [-1.328, 5.878, 17.508], [1.908, 3.265, 17.482], [-2.766, 3.183, 18.793], [-6.018, 5.813, 18.776], [1.206, 5.94, 19.453], [-2.047, 8.563, 19.45], [-0.238, 3.246, 20.757], [-3.504, 5.87, 20.754], [-0.251, 7.459, 21.963], [2.991, 4.831, 22.029]]}}], "notes_on_the_results": {"notes": ["in cell 1 one or more of the contact's atoms have at least four O neighbours, as in their oxide, which the mixed layer's thickness can miss; the barrier is that of this reacted interface", "at electron barriers under 0.37 eV the Fermi level is inside r²SCAN's own conduction band, whose electrons may hold the barrier up", "in its cell the two crystals have mixed, so the interface isn't abrupt: the barrier there is that of the mixed layer found, and not of the contact's own crystal and face, and the interface energy includes the heat of that reaction, as far as this thin cell and short search let it go", "the search could add or remove atoms at the chemical potentials given, as if from a reservoir, and the interface energy includes what that gained; had the two crystals been their only source, with pure elements left over, the same cells would give 0.01 J/m², or less if those elements reacted in turn"]}, "run_times": ["structure search with the learned potential PET-MAD (121 atoms): 620 s on 16 vCPUs (AMD EPYC).", "r²SCAN relaxation in our DFT code (121 atoms): 74 s on 16 vCPUs (AMD EPYC).", "r²SCAN single point in our DFT code (121 atoms): 245 s on 16 vCPUs (AMD EPYC)."]}